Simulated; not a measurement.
{"formula": "ZnB12O14(OH)10", "space_group": "P2_1/c", "property": "relaxed structure and ground state", "method": {"name": "r²SCAN", "program": "VASP 6.6.1", "in_general": "The crystal is relaxed with density functional theory in VASP, a plane-wave PAW code, using r²SCAN, a meta-GGA functional, with spin. DFT starts from a learned potential's guess (PET-MAD or PET-OMat) where that lies near the starting structure, and from the starting structure too where the guess goes far. A few collinear magnetic orders are tried wherever a moment survives, and the relaxation keeps the starting symmetry unless such an order lowers it. All this is at 0 K, for perfectly ordered crystals, without zero-point energy, spin–orbit coupling, a Hubbard U or long-range dispersion forces. VASP gives the energies, forces and stresses, and our own optimiser moves the atoms and the cell, with the stress corrected for the finite cutoff."}, "values": {"volume_Å3_per_atom": 8.89, "density_g_per_cm3": 2.34, "formation_energy_eV_per_atom": -2.058, "cohesive_energy_eV_per_atom": 5.59, "band_gap_eV": 6.5, "least_direct_gap_eV": 6.5, "magnetic_order": "none"}, "structure": {"cell": {"a": 11.517, "b": 8.573, "c": 8.667, "beta": 102.36}, "sites": [["Zn", "2a", 0, 0, 0], ["H", "4e", 0.1833, 0.118, 0.3514], ["H", "4e", 0.2101, 0.639, 0.5055], ["H", "4e", 0.263, 0.5925, 0.0655], ["H", "4e", 0.3236, 0.2252, 0.7013], ["H", "4e", 0.4113, 0.0971, 0.9284], ["B", "4e", 0.0215, 0.2495, 0.7532], ["B", "4e", 0.0847, 0.5155, 0.2044], ["B", "4e", 0.1473, 0.2044, 0.5589], ["B", "4e", 0.282, 0.0403, 0.1397], ["B", "4e", 0.348, 0.6003, 0.8942], ["B", "4e", 0.4719, 0.5975, 0.7072], ["O", "4e", 0.0112, 0.0808, 0.7698], ["O", "4e", 0.0517, 0.2114, 0.1031], ["O", "4e", 0.0812, 0.6724, 0.2208], ["O", "4e", 0.1311, 0.2014, 0.3838], ["O", "4e", 0.1597, 0.4532, 0.1181], ["O", "4e", 0.1865, 0.5339, 0.5259], ["O", "4e", 0.2654, 0.2146, 0.1191], ["O", "4e", 0.2741, 0.005, 0.3029], ["O", "4e", 0.3252, 0.6537, 0.0326], ["O", "4e", 0.3969, 0.0006, 0.1099], ["O", "4e", 0.4222, 0.1399, 0.8275], ["O", "4e", 0.4473, 0.8471, 0.3458]], "relaxed_in": "r²SCAN", "starting_structure": "a measured one from the Crystallography Open Database", "before_relaxation": {"space_group": "P2_1/c", "cell": {"a": 11.562, "b": 8.581, "c": 8.677, "beta": 102.61}, "sites": [["Zn", "2a", 0, 0, 0], ["H", "4e", 0.1726, 0.133, 0.361], ["H", "4e", 0.201, 0.619, 0.493], ["H", "4e", 0.2822, 0.594, 0.0649], ["H", "4e", 0.3103, 0.233, 0.683], ["H", "4e", 0.4172, 0.1012, 0.911], ["B", "4e", 0.0218, 0.2497, 0.7535], ["B", "4e", 0.0848, 0.5156, 0.2047], ["B", "4e", 0.147, 0.2046, 0.5599], ["B", "4e", 0.2821, 0.0395, 0.1416], ["B", "4e", 0.3512, 0.5973, 0.8976], ["B", "4e", 0.4724, 0.596, 0.7087], ["O", "4e", 0.0118, 0.0806, 0.7706], ["O", "4e", 0.0515, 0.2113, 0.1034], ["O", "4e", 0.0814, 0.6727, 0.2213], ["O", "4e", 0.1302, 0.2005, 0.3848], ["O", "4e", 0.1601, 0.4531, 0.1195], ["O", "4e", 0.1858, 0.5353, 0.5293], ["O", "4e", 0.2643, 0.2136, 0.1195], ["O", "4e", 0.2756, 0.0048, 0.3054], ["O", "4e", 0.3314, 0.6498, 0.037], ["O", "4e", 0.3965, 0.0004, 0.111], ["O", "4e", 0.4225, 0.1394, 0.8262], ["O", "4e", 0.4498, 0.8497, 0.3487]]}}, "measured": ["The calculation began from the structure of COD 1562654 (Yang et al., Journal of Solid State Chemistry, 2013, doi:10.1016/j.jssc.2013.02.017)."], "notes_on_the_results": {"notes": ["Relaxed ZnB₁₂O₁₄(OH)₁₀: space group P2_1/c, 94 atoms in the primitive cell, 8.89 Å³ per atom, 2.34 g/cm³", "Neighbours: Zn has 6 O (2 at 2.05, 2 at 2.13 and 2 at 2.14 Å) [ZnO₆ octahedron, angles 83 to 97°]. H1 and H4 have 1 O at 1.01 Å, and face 1 O at 1.55 to 1.58 Å (O–H···O 173 to 176°). H2 has 1 O at 0.97 Å, and faces 1 O at 2.20 Å (O–H···O 157°). H3 and H5 have 1 O at 0.98 Å, and face 1 O at 1.81 to 1.82 Å (O–H···O 171 to 175°). B1, B3 and B4 have 4 O at 1.42 to 1.56 Å. B2, B5 and B6 have 3 O at 1.35 to 1.39 Å. O1 and O2 have 2 B at 1.39 to 1.46 Å (118 to 119° apart) and 1 Zn at 2.05 to 2.14 Å. O3, O5, O8, O10 and O12 have 2 B at 1.35 to 1.47 Å (120 to 122° apart). O4 and O7 have 1 H at 1.01 Å and 2 B at 1.49 to 1.56 Å (B–O–B 125 to 130°). O6 has 1 H at 0.97 Å, 1 B at 1.46 Å and 1 Zn at 2.13 Å (B–O–Zn 128°). O9 and O11 have 1 H at 0.98 Å and 1 B at 1.36 to 1.37 Å.", "The strongest bonds, judged by their lengths, form layers, and the shortest contact between those is H–O at 1.58 Å. Between atoms other than H it is O–O at 2.59 Å.", "DFT ends in this structure both from the starting structure and from a learned potential's guess.", "Formation energy: −2.058 eV per atom, from hcp Zn (space group P6_3/mmc), H₂ molecules, α-rhombohedral B (space group R-3m) and O₂ molecules.", "Magnetism: no moments survive from a start with parallel spins.", "Band gap (r²SCAN): 6.50 eV, direct, at Γ. The valence bands are as high at the zone-boundary point k = (0.5, 0, 0), to within 0.01 eV. Here k is in the reciprocal axes of the conventional cell."]}, "run_times": {"this_calculation": ["The learned potential PET-MAD, first guess at the structure, which DFT may not use (94 atoms): 59 s on 4 vCPUs (AMD EPYC).", "VASP, r²SCAN single point, 2 runs (94 atoms, 8 k-points, spin-polarised, light settings): 20 to 34 min each on 16 vCPUs.", "The learned potential PET-OMat, finite-difference Hessian to precondition DFT's relaxation, 3 runs (94 atoms): 43 to 46 s each on 4 vCPUs (AMD EPYC), summing to 2.2 min.", "VASP, r²SCAN relaxation, 2 runs (94 atoms): 83 min (8 k-points, 7 steps) and 3.4 h (4 k-points, 17 steps) on 16 vCPUs.", "VASP, r²SCAN relaxation (94 atoms, 30 k-points, 3 steps): 52 min on 32 vCPUs (AMD EPYC).", "VASP, r²SCAN single point with band energies (94 atoms, 12 k-points, bands at 59 k-points): 1.8 h on 16 vCPUs (AMD EPYC).", "Together these used 148 vCPU-hours."]}}